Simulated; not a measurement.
{"formula": "YCu3Pd4O12", "space_group": "Im-3", "property": "electric field gradients and quadrupole couplings", "method": {"name": "r²SCAN+U (U = 3 eV on Cu)", "program": "dft", "known_error": "In our tests on 74 crystals, none a known magnet or with a U, 83 quadrupole couplings lay typically 10% from the measured ones, but small ones can be far off, and in four salts with nearly degenerate d orbitals Fe's Mössbauer splittings were mostly 1.6 to 3 times too large."}, "notes": ["The gradients are for atoms at rest. Vzz is the tensor's principal value of largest size. A coupling is the size of eQVzz/h, for the isotope's tabulated quadrupole moment Q (Stone, IAEA, INDC(NDS)-0833, 2021).", "The gradients are those of the magnetic state, whose order, uneven filling of the orbitals or slight distortion can give a site a gradient or an asymmetry that the structure's symmetry forbids. Where it makes a site's atoms differ, the largest is given. An NQR line leaves out the hyperfine field of that order, which would split it.", "The remaining notes are on the crystal's structure and ground state.", "r²SCAN+U can choose the wrong magnetic order, or give one to a crystal that really has none."], "caution": "Some of these results are doubtful; see the notes after them.", "structure": {"cell": {"a": 7.491}, "sites": [["Y", "2a", 0, 0, 0], ["Cu", "6b", 0, 0.5, 0.5], ["Pd", "8c", 0.25, 0.25, 0.25], ["O", "24g", 0, 0.1656, 0.2996]], "relaxed_in": "r²SCAN+U (U = 3 eV on Cu)", "starting_structure": "a calculated one from the Alexandria database"}, "values": {"sites": {"Y": {"Vzz_1e21_V_per_m2": 0.0}, "Cu": {"Vzz_1e21_V_per_m2": -7.31, "asymmetry": 0.53, "Vzz_axis": "along ⟨100⟩", "isotope": "63Cu", "quadrupole_coupling_size_MHz": 38.9, "highest_NQR_line_MHz": 20.3}, "Pd": {"Vzz_1e21_V_per_m2": null}, "O": {"Vzz_1e21_V_per_m2": -12.6, "asymmetry": 0.91, "isotope": "17O", "quadrupole_coupling_size_MHz": 7.79, "highest_NQR_line_MHz": 2.09}}}, "ground_state": {"method": "r²SCAN+U", "program": "dft", "energy_above_hull_meV_per_atom": 51, "magnetic_order": "ferromagnetic", "kind_of_order_is_decided_in_this_method": false}, "notes_on_the_results": {"notes": ["In 10²¹ V/m², Vzz comes out as −4.72 (asymmetry 0.00) at Pd. That isn't given as a value, since it's what is left of large parts that cancel, on which our codes have disagreed.", "By Löwdin's projections, Cu's d orbitals hold 9.29 electrons, and dxy + dx²−y² − (dxz + dyz)/2 − dz² is −0.59, with z along the axis of Vzz. These counts move charge from anions to cations, so they compare only between sites with like neighbours, and to about 0.03 electron. A positive imbalance makes Vzz more positive, but uneven p orbitals, which aren't counted, often outweigh it.", "At O, a coarser mesh of k-points may change the gradient by up to a quarter, or by 0.04 × 10²¹ V/m² where it is small.", "Where the asymmetry is near 1, Vzz's sign and axis say little.", "The remaining notes are on the crystal's structure and ground state.", "The magnetic order is undecided, since the lowest states are too close to rank with confidence.", "The electrons with a U may settle in several states, and this is the lowest that a search found in this cell.", "The crystal comes out as a metal with its U, which suits insulators: a U favours moments, and an order of charges or orbitals that would open a gap can be missed."]}, "run_times": {"this_property": ["r²SCAN+U single point with electric field gradients, 2 runs (20 atoms, spin-polarised): 46 s (864 k-points) and 46 s (8×8×8 k-mesh) on 16 vCPUs (Intel Xeon).", "r²SCAN+U single point (20 atoms, 8×8×8 k-mesh, spin-polarised): 34 s on 16 vCPUs (Intel Xeon).", "Together these used 34 vCPU-minutes."]}}